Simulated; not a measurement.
{"material": "CaGe on 4H-SiC(000-1)", "family": "contacts to silicon carbide", "design": {"semiconductor": "4H-SiC", "face": "(000-1)", "contact": "CaGe"}, "name": "CaGe on 4H-SiC(000-1)", "semiconductor": "4H-SiC", "semiconductor_face": "(000-1)", "contact": "CaGe", "contact_structure": "CrB type", "contact_space_group": "Cmcm", "spin": "none, so any magnetic order is left out", "terminating_element": null, "segregated_element": null, "method": "Periodic cells of alternating semiconductor and contact, each with two interfaces and its own orientation of the contact, which takes the strain. The learned potential PET-MAD chose each cell's endings and arrangement. Our DFT code then relaxed all but the semiconductor's middle in r²SCAN (PAW, 480 eV). A barrier joins r²SCAN's Fermi level to the bulk's HSE06 band edges through the electrostatic potential in that middle, with spin–orbit coupling in the valence edge. It is the named face's, and the interface energy is the mean of that face's and the opposite one's. The interface energy is against the bulk semiconductor and the strained contact, whose strain energy is the learned potential's, at the chemical potentials given, which are in the middle of any range that is left free, and against the pure element for any added atoms. That with no reservoir has each cell at the potentials that favour it least, of those that the two crystals allow. A relaxation has settled once its forces are under 0.12 eV/Å and the next step promises under 0.03 eV, or once they are under 0.35 eV/Å and two steps have gained under 0.03 eV.", "check_against_measurements": {"summary": "This method failed its comparison with measurements on such contacts. Against 8 published barriers of cleanly laid or reacted contacts on bare 6H-SiC, it was 0.39 eV off (root mean square), and 0.18 eV too high on average. Seven more, on oxygen-covered 3C-SiC, were 0.71 eV too low. Over all 15, the difference between two contacts was 0.51 eV off, which is worse than the 0.41 eV of predicting none, and had the right sign in only 12 of 23 pairs that differ by 0.2 eV or more. Most compounds, and interface energies, are unchecked. The calculated gaps are 0.11 to 0.14 eV under the measured ones in Hara's thesis (Kyoto University). So these values are this method's, and aren't known to be a real contact's.", "properties": {}}, "notes": ["on this polar face the barrier is rough, as the potential's slope in the semiconductor's middle is followed in a straight line to the face", "every interface is clean and at 0 K; the search lets the outer 3 to 4 Å of each crystal mix, which for a reactive metal can take up most or all of the contact, as that may be only 11 Å thick", "the search is short and can miss the lowest arrangement, and the barriers have no image lowering or band bending", "the k-mesh is shifted to leave out the zone's centre, so states at a band's very edge aren't sampled; a negative barrier means that the Fermi level lies in the band, and its size is rough", "VASP supplied the band edges' small steps from the k-mesh to the true extrema, and the spin–orbit shift", "the search could add or remove outer atoms, so the element that meets the contact needn't be the one that usually ends this face"], "caution": "Some of these results are doubtful; see the notes after them.", "electron_barrier_eV": 2.49, "hole_barrier_eV": 0.64, "hse06_band_gap_eV": 3.14, "interface_energy_J_per_m2": 1.82, "interface_energy_with_no_reservoir_J_per_m2": 2.31, "values_are": "means over the cells", "cells_without_a_result": 0, "barrier_standard_error_eV": 0.19, "barrier_standard_error_is": "from the 0.27 eV by which such a contact's cells usually scatter", "chemical_potentials_against_the_elements_eV": {"Si": -0.36, "C": -0.36, "Ca": -0.76, "Ge": -0.76}, "cells": [{"contact_face": "(010)", "contact_strains_percent": [1.2, -0.3], "area_angstrom2": 73.7, "formula": "C72Ca23Ge19Si77", "electron_barrier_eV": 2.68, "hole_barrier_eV": 0.45, "interface_energy_J_per_m2": 1.75, "rough_electron_barrier_at_the_opposite_face_eV": 0.79, "k_mesh": [4, 4, 1], "largest_force_eV_per_angstrom": 0.112, "relaxation_settled": true, "thickest_mixed_layer_angstrom": 0.0, "contact_atoms": 42, "contact_atoms_over_3.6_angstrom_from_the_semiconductors": 27, "structure_from_the_learned_potential": {"lattice_angstrom": [[9.227, 0.0, 0.0], [4.614, 7.991, 0.0], [1.24, 3.361, 36.534]], "species": ["Ca", "Ca", "Ca", "Ca", "Ca", "Ca", "Ca", "Ca", "Ge", "Ge", "Ge", "Si", "Si", "Si", "Si", "Si", "Si", "Si", "Si", "Si", "Si", "C", "C", "C", "C", "C", "C", "C", "C", "C", "Si", "Si", "Si", "Si", "Si", "Si", "Si", "Si", "Si", "C", "C", "C", "C", "C", "C", "C", "C", "C", "Si", "Si", "Si", "Si", "Si", "Si", "Si", "Si", "Si", "C", "C", "C", "C", "C", "C", "C", "C", "C", "Si", "Si", "Si", "Si", "Si", "Si", "Si", "Si", "Si", "C", "C", "C", "C", "C", "C", "C", "C", "C", "Si", "Si", "Si", "Si", "Si", "Si", "Si", "Si", "Si", "C", "C", "C", "C", "C", "C", "C", "C", "C", "Si", "Si", "Si", "Si", "Si", "Si", "Si", "Si", "Si", "C", "C", "C", "C", "C", "C", "C", "C", "C", "Si", "Si", "Si", "Si", "Si", "Si", "Si", "Si", "Si", "C", "C", "C", "C", "C", "C", "C", "C", "C", "Si", "Si", "Si", "Si", "Si", "Si", "Si", "Si", "Si", "C", "C", "C", "C", "C", "C", "C", "C", "C", "Si", "Si", "Si", "Si", "Ca", "Ca", "Ca", "Ca", "Ca", "Ca", "Ca", "Ge", "Ge", "Ge", "Ge", "Ge", "Ge", "Ge", "Ge", "Ca", "Ca", "Ca", "Ca", "Ca", "Ca", "Ca", "Ca", "Ge", "Ge", "Ge", "Ge", "Ge", "Ge", "Ge", "Ge"], "cartesian_positions_angstrom": [[2.315, 1.349, -15.716], [5.82, 3.376, -15.68], [9.27, 5.367, -15.721], [12.641, 7.314, -15.593], [8.761, 2.461, -13.202], [6.498, 6.377, -13.202], [3.021, 4.055, -13.164], [5.012, 0.608, -13.157], [9.524, 5.51, -12.876], [11.94, 6.904, -12.483], [2.195, 1.279, -12.62], [6.038, 3.5, -12.364], [9.247, 5.343, -10.5], [10.851, 7.913, -10.386], [12.278, 5.447, -10.387], [4.694, 2.713, -10.414], [1.557, 2.586, -10.452], [3.016, 0.06, -10.452], [0.019, 0.014, -10.419], [6.127, 5.232, -10.326], [7.594, 2.692, -10.323], [4.645, 0.884, -9.921], [3.086, 3.585, -9.92], [9.221, 3.538, -9.886], [7.67, 6.221, -9.885], [7.698, 0.9, -9.762], [4.628, 6.22, -9.762], [10.731, 6.197, -9.69], [1.528, 0.884, -9.687], [6.137, 3.545, -9.568], [4.626, 0.888, -7.917], [3.08, 3.568, -7.917], [7.682, 6.224, -7.912], [9.228, 3.544, -7.912], [7.696, 0.891, -7.854], [4.618, 6.222, -7.855], [10.753, 6.211, -7.837], [1.534, 0.889, -7.834], [6.148, 3.551, -7.747], [3.094, 1.789, -7.299], [9.209, 7.115, -7.279], [10.763, 4.422, -7.28], [12.304, 7.105, -7.256], [7.712, 4.455, -7.262], [6.148, 1.755, -7.238], [4.593, 4.45, -7.237], [6.157, 7.099, -7.251], [9.224, 1.786, -7.25], [6.149, 1.764, -5.34], [7.703, 4.449, -5.35], [9.219, 7.109, -5.361], [9.226, 1.783, -5.348], [10.765, 4.431, -5.362], [12.304, 7.106, -5.35], [3.085, 1.783, -5.367], [4.601, 4.446, -5.34], [6.155, 7.1, -5.349], [7.692, 0.888, -4.722], [9.23, 3.554, -4.724], [10.761, 6.214, -4.74], [1.543, 0.892, -4.738], [3.072, 3.55, -4.726], [4.613, 6.219, -4.722], [4.609, 0.887, -4.726], [6.154, 3.554, -4.735], [7.691, 6.218, -4.724], [7.69, 0.888, -2.832], [9.227, 3.552, -2.832], [10.765, 6.215, -2.832], [1.538, 0.888, -2.832], [3.076, 3.552, -2.832], [4.614, 6.215, -2.832], [4.614, 0.888, -2.832], [6.152, 3.552, -2.832], [7.69, 6.215, -2.832], [0.0, 0.0, -2.209], [1.538, 2.664, -2.209], [3.076, 5.327, -2.209], [3.076, 0.0, -2.209], [4.614, 2.664, -2.209], [6.152, 5.327, -2.209], [6.152, 0.0, -2.209], [7.69, 2.664, -2.209], [9.227, 5.327, -2.209], [0.0, 0.0, -0.315], [1.538, 2.664, -0.315], [3.076, 5.327, -0.315], [3.076, 0.0, -0.315], [4.614, 2.664, -0.315], [6.152, 5.327, -0.315], [6.152, 0.0, -0.315], [7.69, 2.664, -0.315], [9.227, 5.327, -0.315], [7.69, 0.888, 0.315], [9.227, 3.552, 0.315], [10.765, 6.215, 0.315], [1.538, 0.888, 0.315], [3.076, 3.552, 0.315], [4.614, 6.215, 0.315], [4.614, 0.888, 0.315], [6.152, 3.552, 0.315], [7.69, 6.215, 0.315], [7.69, 0.888, 2.203], [9.227, 3.552, 2.203], [10.765, 6.215, 2.203], [1.538, 0.888, 2.203], [3.076, 3.552, 2.203], [4.614, 6.215, 2.203], [4.614, 0.888, 2.203], [6.152, 3.552, 2.203], [7.69, 6.215, 2.203], [6.152, 1.776, 2.826], [7.69, 4.44, 2.826], [9.227, 7.103, 2.826], [9.227, 1.776, 2.826], [10.765, 4.44, 2.826], [12.303, 7.103, 2.826], [3.076, 1.776, 2.826], [4.614, 4.44, 2.826], [6.152, 7.103, 2.826], [6.144, 1.785, 4.738], [7.678, 4.434, 4.728], [9.233, 7.102, 4.739], [9.232, 1.762, 4.721], [10.773, 4.446, 4.726], [12.294, 7.099, 4.742], [3.079, 1.773, 4.722], [4.616, 4.452, 4.744], [6.154, 7.099, 4.738], [7.693, 0.894, 5.341], [9.228, 3.544, 5.314], [10.756, 6.204, 5.363], [1.542, 0.881, 5.351], [3.079, 3.545, 5.335], [4.616, 6.235, 5.377], [4.607, 0.894, 5.333], [6.145, 3.561, 5.375], [7.692, 6.2, 5.356], [9.232, 3.526, 7.184], [3.1, 3.556, 7.244], [7.642, 0.877, 7.248], [7.675, 6.195, 7.268], [1.593, 0.86, 7.265], [4.598, 0.881, 7.261], [6.107, 3.586, 7.324], [4.602, 6.219, 7.323], [10.802, 6.223, 7.325], [6.144, -0.001, 7.814], [1.542, 2.649, 7.81], [3.081, 5.315, 7.844], [7.684, 2.678, 7.83], [7.713, 7.96, 7.878], [9.239, 5.266, 7.882], [4.608, 2.653, 7.93], [9.225, 0.065, 7.913], [6.129, 5.347, 7.963], [10.583, 2.641, 9.687], [7.965, 2.799, 9.696], [9.346, 4.829, 9.738], [9.12, 0.599, 9.754], [4.122, 4.437, 9.771], [6.912, 6.823, 9.909], [5.643, 0.951, 9.912], [2.823, 1.792, 12.461], [6.634, 3.684, 12.486], [9.947, 5.651, 12.503], [13.342, 7.774, 12.549], [3.645, 4.722, 13.105], [5.812, 0.717, 13.13], [7.035, 6.733, 13.162], [9.337, 2.723, 13.327], [8.758, 7.721, 14.795], [7.563, 1.71, 14.865], [11.119, 3.738, 14.851], [5.309, 5.72, 14.789], [4.724, 2.729, 15.425], [8.188, 4.739, 15.464], [11.642, 6.715, 15.458], [1.27, 0.722, 15.465], [8.763, 7.722, 17.919], [7.602, 1.724, 17.94], [11.059, 3.712, 17.948], [5.301, 5.716, 17.922], [4.713, 2.727, 18.579], [8.182, 4.724, 18.566], [11.643, 6.703, 18.581], [1.263, 0.718, 18.566], [2.965, 1.716, 20.233], [6.464, 3.742, 20.218], [9.893, 5.699, 20.235], [13.395, 7.715, 20.217]]}, "structure_relaxed_in_r2scan": {"lattice_angstrom": [[9.227, 0.0, 0.0], [4.614, 7.991, 0.0], [1.176, 3.335, 36.511]], "species": ["Ca", "Ca", "Ca", "Ca", "Ca", "Ca", "Ca", "Ca", "Ge", "Ge", "Ge", "Si", "Si", "Si", "Si", "Si", "Si", "Si", "Si", "Si", "Si", "C", "C", "C", "C", "C", "C", "C", "C", "C", "Si", "Si", "Si", "Si", "Si", "Si", "Si", "Si", "Si", "C", "C", "C", "C", "C", "C", "C", "C", "C", "Si", "Si", "Si", "Si", "Si", "Si", "Si", "Si", "Si", "C", "C", "C", "C", "C", "C", "C", "C", "C", "Si", "Si", "Si", "Si", "Si", "Si", "Si", "Si", "Si", "C", "C", "C", "C", "C", "C", "C", "C", "C", "Si", "Si", "Si", "Si", "Si", "Si", "Si", "Si", "Si", "C", "C", "C", "C", "C", "C", "C", "C", "C", "Si", "Si", "Si", "Si", "Si", "Si", "Si", "Si", "Si", "C", "C", "C", "C", "C", "C", "C", "C", "C", "Si", "Si", "Si", "Si", "Si", "Si", "Si", "Si", "Si", "C", "C", "C", "C", "C", "C", "C", "C", "C", "Si", "Si", "Si", "Si", "Si", "Si", "Si", "Si", "Si", "C", "C", "C", "C", "C", "C", "C", "C", "C", "Si", "Si", "Si", "Si", "Ca", "Ca", "Ca", "Ca", "Ca", "Ca", "Ca", "Ge", "Ge", "Ge", "Ge", "Ge", "Ge", "Ge", "Ge", "Ca", "Ca", "Ca", "Ca", "Ca", "Ca", "Ca", "Ca", "Ge", "Ge", "Ge", "Ge", "Ge", "Ge", "Ge", "Ge"], "cartesian_positions_angstrom": [[2.386, 1.387, -15.694], [5.904, 3.418, -15.641], [9.328, 5.395, -15.702], [12.724, 7.355, -15.582], [8.774, 2.434, -13.19], [6.486, 6.392, -13.191], [3.031, 4.197, -13.166], [5.145, 0.537, -13.165], [9.412, 5.442, -12.908], [12.448, 7.192, -12.448], [2.31, 1.34, -12.631], [6.078, 3.515, -12.297], [9.247, 5.343, -10.533], [10.842, 7.93, -10.399], [12.286, 5.431, -10.398], [4.679, 2.706, -10.429], [1.556, 2.582, -10.47], [3.011, 0.062, -10.47], [-0.055, -0.028, -10.405], [6.114, 5.227, -10.322], [7.581, 2.687, -10.322], [4.625, 0.883, -9.9], [3.074, 3.57, -9.899], [9.221, 3.536, -9.901], [7.67, 6.223, -9.9], [7.674, 0.907, -9.721], [4.621, 6.198, -9.721], [10.733, 6.2, -9.726], [1.493, 0.866, -9.73], [6.12, 3.537, -9.559], [4.618, 0.885, -7.92], [3.073, 3.561, -7.92], [7.675, 6.223, -7.922], [9.224, 3.539, -7.922], [7.68, 0.894, -7.841], [4.612, 6.208, -7.84], [10.751, 6.21, -7.868], [1.516, 0.878, -7.86], [6.136, 3.545, -7.748], [3.076, 1.778, -7.301], [9.209, 7.107, -7.285], [10.756, 4.426, -7.286], [12.295, 7.101, -7.249], [7.704, 4.451, -7.266], [6.135, 1.755, -7.223], [4.586, 4.439, -7.223], [6.152, 7.097, -7.248], [9.22, 1.783, -7.249], [6.142, 1.762, -5.335], [7.7, 4.447, -5.354], [9.218, 7.107, -5.365], [9.222, 1.78, -5.35], [10.762, 4.431, -5.366], [12.301, 7.104, -5.348], [3.078, 1.779, -5.368], [4.596, 4.44, -5.335], [6.151, 7.099, -5.349], [7.687, 0.887, -4.724], [9.227, 3.552, -4.729], [10.759, 6.212, -4.742], [1.539, 0.89, -4.74], [3.068, 3.547, -4.728], [4.61, 6.216, -4.724], [4.604, 0.885, -4.728], [6.151, 3.552, -4.736], [7.689, 6.217, -4.729], [7.69, 0.888, -2.832], [9.227, 3.552, -2.832], [10.765, 6.215, -2.832], [1.538, 0.888, -2.832], [3.076, 3.552, -2.832], [4.614, 6.215, -2.832], [4.614, 0.888, -2.832], [6.152, 3.552, -2.832], [7.69, 6.215, -2.832], [0.0, 0.0, -2.209], [1.538, 2.664, -2.209], [3.076, 5.327, -2.209], [3.076, 0.0, -2.209], [4.614, 2.664, -2.209], [6.152, 5.327, -2.209], [6.152, 0.0, -2.209], [7.69, 2.664, -2.209], [9.227, 5.327, -2.209], [0.0, 0.0, -0.315], [1.538, 2.664, -0.315], [3.076, 5.327, -0.315], [3.076, 0.0, -0.315], [4.614, 2.664, -0.315], [6.152, 5.327, -0.315], [6.152, 0.0, -0.315], [7.69, 2.664, -0.315], [9.227, 5.327, -0.315], [7.69, 0.888, 0.315], [9.227, 3.552, 0.315], [10.765, 6.215, 0.315], [1.538, 0.888, 0.315], [3.076, 3.552, 0.315], [4.614, 6.215, 0.315], [4.614, 0.888, 0.315], [6.152, 3.552, 0.315], [7.69, 6.215, 0.315], [7.69, 0.888, 2.203], [9.227, 3.552, 2.203], [10.765, 6.215, 2.203], [1.538, 0.888, 2.203], [3.076, 3.552, 2.203], [4.614, 6.215, 2.203], [4.614, 0.888, 2.203], [6.152, 3.552, 2.203], [7.69, 6.215, 2.203], [6.152, 1.776, 2.826], [7.69, 4.44, 2.826], [9.227, 7.103, 2.826], [9.227, 1.776, 2.826], [10.765, 4.44, 2.826], [12.303, 7.103, 2.826], [3.076, 1.776, 2.826], [4.614, 4.44, 2.826], [6.152, 7.103, 2.826], [6.149, 1.786, 4.734], [7.68, 4.434, 4.724], [9.232, 7.101, 4.735], [9.234, 1.764, 4.716], [10.774, 4.449, 4.722], [12.295, 7.098, 4.738], [3.077, 1.773, 4.719], [4.614, 4.449, 4.742], [6.155, 7.098, 4.733], [7.697, 0.893, 5.336], [9.231, 3.547, 5.306], [10.755, 6.209, 5.366], [1.542, 0.879, 5.35], [3.077, 3.543, 5.341], [4.617, 6.234, 5.375], [4.609, 0.894, 5.331], [6.146, 3.561, 5.378], [7.694, 6.199, 5.36], [9.232, 3.53, 7.159], [3.091, 3.546, 7.241], [7.644, 0.881, 7.226], [7.68, 6.198, 7.26], [1.594, 0.862, 7.249], [4.595, 0.879, 7.232], [6.118, 3.584, 7.316], [4.6, 6.221, 7.306], [10.799, 6.229, 7.307], [6.148, 0.003, 7.816], [1.533, 2.646, 7.803], [3.072, 5.313, 7.842], [7.693, 2.677, 7.823], [7.72, 7.966, 7.886], [9.24, 5.267, 7.877], [4.608, 2.648, 7.938], [9.226, 0.057, 7.904], [6.128, 5.349, 7.963], [10.543, 2.63, 9.665], [7.992, 2.782, 9.68], [9.399, 4.849, 9.706], [9.076, 0.57, 9.722], [4.206, 4.464, 9.7], [6.882, 6.822, 9.871], [5.529, 0.961, 9.852], [2.803, 1.816, 12.432], [6.641, 3.685, 12.458], [9.935, 5.666, 12.498], [13.35, 7.784, 12.54], [3.635, 4.744, 13.101], [5.809, 0.726, 13.113], [7.034, 6.738, 13.148], [9.333, 2.735, 13.319], [8.76, 7.733, 14.775], [7.546, 1.716, 14.843], [11.125, 3.748, 14.837], [5.306, 5.727, 14.77], [4.723, 2.738, 15.419], [8.184, 4.745, 15.451], [11.646, 6.723, 15.441], [1.267, 0.724, 15.452], [8.773, 7.734, 17.908], [7.602, 1.731, 17.922], [11.064, 3.722, 17.924], [5.306, 5.727, 17.905], [4.722, 2.746, 18.553], [8.188, 4.733, 18.552], [11.657, 6.714, 18.554], [1.267, 0.728, 18.552], [2.978, 1.733, 20.192], [6.468, 3.744, 20.183], [9.909, 5.71, 20.192], [13.395, 7.727, 20.184]]}}, {"contact_face": "(111)", "contact_strains_percent": [1.8, -5.3], "area_angstrom2": 65.5, "formula": "C72Ca20Ge16Si74", "electron_barrier_eV": 2.31, "hole_barrier_eV": 0.83, "interface_energy_J_per_m2": 1.89, "rough_electron_barrier_at_the_opposite_face_eV": 1.5, "k_mesh": [4, 4, 1], "largest_force_eV_per_angstrom": 0.126, "relaxation_settled": true, "thickest_mixed_layer_angstrom": 0.1, "contact_atoms": 36, "contact_atoms_over_3.6_angstrom_from_the_semiconductors": 21, "structure_from_the_learned_potential": {"lattice_angstrom": [[-3.076, 5.327, 0.0], [-7.689, -7.991, 0.0], [5.077, 1.782, 37.075]], "species": ["Ca", "Ca", "Ge", "Ge", "Ca", "Ca", "Ge", "Ge", "Ca", "Ca", "Si", "Si", "Si", "Si", "Si", "Si", "Si", "Si", "Si", "C", "C", "C", "C", "C", "C", "C", "C", "Si", "Si", "Si", "Si", "Si", "Si", "Si", "Si", "C", "C", "C", "C", "C", "C", "C", "C", "Si", "Si", "Si", "Si", "Si", "Si", "Si", "Si", "C", "C", "C", "C", "C", "C", "C", "C", "Si", "Si", "Si", "Si", "Si", "Si", "Si", "Si", "C", "C", "C", "C", "C", "C", "C", "C", "Si", "Si", "Si", "Si", "Si", "Si", "Si", "Si", "C", "C", "C", "C", "C", "C", "C", "C", "Si", "Si", "Si", "Si", "Si", "Si", "Si", "Si", "C", "C", "C", "C", "C", "C", "C", "C", "Si", "Si", "Si", "Si", "Si", "Si", "Si", "Si", "C", "C", "C", "C", "C", "C", "C", "C", "Si", "Si", "Si", "Si", "Si", "Si", "Si", "Si", "C", "C", "C", "C", "C", "C", "C", "C", "Si", "Si", "Si", "Si", "Si", "Si", "Si", "Si", "C", "C", "C", "C", "C", "C", "C", "C", "Si", "Ca", "Ge", "Ca", "Ca", "Ca", "Ge", "Ge", "Ca", "Ca", "Ge", "Ca", "Ca", "Ge", "Ge", "Ge", "Ge", "Ca", "Ca", "Ca", "Ca", "Ge", "Ge", "Ge", "Ge", "Ca", "Ca"], "cartesian_positions_angstrom": [[-4.752, -0.494, -15.575], [-8.567, -4.404, -15.441], [-3.708, -3.462, -15.275], [-7.538, -7.334, -15.254], [-5.939, -3.064, -13.217], [-2.496, 1.351, -13.085], [-6.078, -0.029, -13.041], [-3.251, 4.454, -13.08], [-9.088, -1.237, -12.84], [-2.875, -2.115, -12.737], [-8.53, -4.232, -12.422], [-6.18, 0.029, -10.479], [-3.093, -0.015, -10.46], [-3.112, 5.302, -10.438], [-4.616, -2.666, -10.444], [-7.735, -2.736, -10.353], [-6.164, -5.227, -10.36], [-4.543, 2.617, -10.361], [-9.169, -5.247, -10.308], [-6.188, -1.772, -9.835], [-9.26, -1.764, -9.85], [-1.54, 0.916, -9.837], [-3.046, -1.792, -9.801], [-4.62, 0.846, -9.768], [-4.599, -4.421, -9.746], [-3.053, 3.57, -9.731], [-7.671, -4.429, -9.598], [-6.161, -1.775, -7.904], [-1.538, 0.894, -7.896], [-3.071, -1.786, -7.9], [-9.238, -1.768, -7.89], [-4.616, 0.874, -7.886], [-4.603, -4.432, -7.871], [-3.072, 3.565, -7.845], [-7.68, -4.43, -7.771], [-4.617, -0.902, -7.278], [-7.698, -0.889, -7.272], [-1.545, -0.878, -7.271], [-3.075, 1.774, -7.27], [-6.141, 1.776, -7.257], [-7.692, -6.225, -7.243], [-6.132, -3.537, -7.236], [-9.233, -3.532, -7.228], [-7.691, -6.222, -5.344], [-6.141, -3.542, -5.344], [-4.614, -0.891, -5.367], [-9.232, -3.542, -5.337], [-7.69, -0.887, -5.36], [-6.146, 1.777, -5.358], [-1.544, -0.884, -5.36], [-3.075, 1.774, -5.36], [-9.226, -1.77, -4.716], [-4.609, -4.44, -4.725], [-3.077, -1.776, -4.728], [-7.688, -4.437, -4.726], [-6.152, -1.77, -4.723], [-4.61, 0.885, -4.73], [-3.08, 3.552, -4.727], [-1.54, 0.887, -4.723], [-9.227, -1.776, -2.832], [-4.614, -4.44, -2.832], [-3.076, -1.776, -2.832], [-7.69, -4.44, -2.832], [-6.152, -1.776, -2.832], [-4.614, 0.888, -2.832], [-3.076, 3.552, -2.832], [-1.538, 0.888, -2.832], [-7.69, -2.664, -2.209], [-6.152, 0.0, -2.209], [-4.614, 2.664, -2.209], [-6.152, -5.327, -2.209], [-4.614, -2.664, -2.209], [-3.076, 0.0, -2.209], [-1.538, 2.664, -2.209], [0.0, 0.0, -2.209], [-7.69, -2.664, -0.315], [-6.152, 0.0, -0.315], [-4.614, 2.664, -0.315], [-6.152, -5.327, -0.315], [-4.614, -2.664, -0.315], [-3.076, 0.0, -0.315], [-1.538, 2.664, -0.315], [0.0, 0.0, -0.315], [-9.227, -1.776, 0.315], [-4.614, -4.44, 0.315], [-3.076, -1.776, 0.315], [-7.69, -4.44, 0.315], [-6.152, -1.776, 0.315], [-4.614, 0.888, 0.315], [-3.076, 3.552, 0.315], [-1.538, 0.888, 0.315], [-9.227, -1.776, 2.203], [-4.614, -4.44, 2.203], [-3.076, -1.776, 2.203], [-7.69, -4.44, 2.203], [-6.152, -1.776, 2.203], [-4.614, 0.888, 2.203], [-3.076, 3.552, 2.203], [-1.538, 0.888, 2.203], [-7.69, -6.215, 2.826], [-6.152, -3.552, 2.826], [-4.614, -0.888, 2.826], [-9.227, -3.552, 2.826], [-7.69, -0.888, 2.826], [-6.152, 1.776, 2.826], [-1.538, -0.888, 2.826], [-3.076, 1.776, 2.826], [-7.69, -6.216, 4.73], [-6.151, -3.553, 4.726], [-4.614, -0.888, 4.724], [-9.226, -3.554, 4.732], [-7.692, -0.891, 4.723], [-6.155, 1.775, 4.726], [-1.536, -0.887, 4.727], [-3.074, 1.777, 4.728], [-9.228, -1.776, 5.358], [-4.62, -4.448, 5.352], [-3.074, -1.775, 5.345], [-7.685, -4.442, 5.362], [-6.156, -1.777, 5.348], [-4.615, 0.889, 5.343], [-3.075, 3.552, 5.359], [-1.537, 0.888, 5.359], [-4.613, 0.891, 7.235], [-3.074, -1.775, 7.242], [-6.155, -1.776, 7.243], [-9.234, -1.782, 7.257], [-1.539, 0.889, 7.262], [-7.683, -4.449, 7.264], [-3.076, 3.551, 7.263], [-4.619, -4.455, 7.252], [-4.616, -2.673, 7.812], [-4.617, 2.658, 7.858], [-6.146, 0.002, 7.844], [-3.084, 0.004, 7.856], [-9.22, -5.323, 7.87], [-7.689, -7.989, 7.873], [-7.697, -2.668, 7.87], [-6.153, -5.349, 7.913], [-4.608, -2.667, 9.699], [-1.561, 2.65, 9.776], [-6.152, 0.005, 9.76], [-4.632, 2.672, 9.786], [-0.019, -0.008, 9.792], [-3.085, 0.002, 9.778], [-7.646, -2.659, 9.772], [-6.118, -5.325, 9.857], [-4.627, 0.905, 10.398], [-3.086, 3.546, 10.388], [-6.119, -1.777, 10.344], [-3.098, -1.776, 10.374], [-1.547, 0.893, 10.402], [-4.594, -4.429, 10.403], [-7.682, -4.44, 10.422], [-9.213, -1.822, 10.506], [-9.575, -2.446, 12.354], [-1.624, -0.874, 12.135], [-4.625, 0.656, 12.465], [-4.461, -2.687, 12.381], [-7.247, -0.78, 12.322], [-2.173, 2.367, 12.556], [-7.323, -3.925, 12.336], [-6.711, -5.92, 13.938], [-8.164, -3.597, 15.044], [-4.123, -0.159, 15.102], [-2.033, -2.588, 14.59], [-0.755, 0.23, 15.628], [-4.592, -4.088, 15.764], [-6.417, -1.562, 16.072], [-2.811, 2.561, 15.768], [-6.83, -3.353, 17.85], [-2.984, 0.707, 17.732], [-2.018, -2.263, 17.854], [-5.766, -6.272, 18.006], [-1.714, 3.38, 18.636], [-5.502, -0.625, 18.734], [-4.516, -3.581, 18.92], [-0.656, 0.444, 18.766], [-4.832, -5.289, 20.862], [-1.011, -1.357, 20.64], [-2.997, 1.07, 20.811], [-6.889, -2.9, 20.969]]}, "structure_relaxed_in_r2scan": {"lattice_angstrom": [[-3.076, 5.327, 0.0], [-7.689, -7.991, 0.0], [5.22, 1.75, 37.196]], "species": ["Ca", "Ca", "Ge", "Ge", "Ca", "Ca", "Ge", "Ge", "Ca", "Ca", "Si", "Si", "Si", "Si", "Si", "Si", "Si", "Si", "Si", "C", "C", "C", "C", "C", "C", "C", "C", "Si", "Si", "Si", "Si", "Si", "Si", "Si", "Si", "C", "C", "C", "C", "C", "C", "C", "C", "Si", "Si", "Si", "Si", "Si", "Si", "Si", "Si", "C", "C", "C", "C", "C", "C", "C", "C", "Si", "Si", "Si", "Si", "Si", "Si", "Si", "Si", "C", "C", "C", "C", "C", "C", "C", "C", "Si", "Si", "Si", "Si", "Si", "Si", "Si", "Si", "C", "C", "C", "C", "C", "C", "C", "C", "Si", "Si", "Si", "Si", "Si", "Si", "Si", "Si", "C", "C", "C", "C", "C", "C", "C", "C", "Si", "Si", "Si", "Si", "Si", "Si", "Si", "Si", "C", "C", "C", "C", "C", "C", "C", "C", "Si", "Si", "Si", "Si", "Si", "Si", "Si", "Si", "C", "C", "C", "C", "C", "C", "C", "C", "Si", "Si", "Si", "Si", "Si", "Si", "Si", "Si", "C", "C", "C", "C", "C", "C", "C", "C", "Si", "Ca", "Ge", "Ca", "Ca", "Ca", "Ge", "Ge", "Ca", "Ca", "Ge", "Ca", "Ca", "Ge", "Ge", "Ge", "Ge", "Ca", "Ca", "Ca", "Ca", "Ge", "Ge", "Ge", "Ge", "Ca", "Ca"], "cartesian_positions_angstrom": [[-5.046, -0.346, -15.564], [-8.74, -4.315, -15.484], [-3.973, -3.299, -15.46], [-7.674, -7.278, -15.236], [-5.966, -3.105, -13.216], [-2.714, 1.411, -13.089], [-5.637, -0.117, -12.765], [-3.296, 4.5, -13.061], [-9.02, -1.252, -12.874], [-2.91, -2.151, -12.756], [-8.573, -4.218, -12.466], [-6.129, 0.003, -10.403], [-3.124, -0.012, -10.445], [-3.116, 5.31, -10.434], [-4.62, -2.686, -10.45], [-7.732, -2.728, -10.35], [-6.154, -5.214, -10.419], [-4.511, 2.578, -10.428], [-9.177, -5.246, -10.343], [-6.178, -1.801, -9.8], [-9.26, -1.755, -9.865], [-1.552, 0.916, -9.846], [-3.038, -1.803, -9.854], [-4.61, 0.849, -9.694], [-4.584, -4.442, -9.744], [-3.051, 3.572, -9.738], [-7.669, -4.436, -9.626], [-6.159, -1.796, -7.886], [-1.545, 0.895, -7.9], [-3.068, -1.792, -7.926], [-9.235, -1.772, -7.897], [-4.61, 0.875, -7.852], [-4.598, -4.442, -7.869], [-3.07, 3.563, -7.86], [-7.677, -4.439, -7.794], [-4.611, -0.913, -7.269], [-7.695, -0.898, -7.263], [-1.547, -0.882, -7.278], [-3.071, 1.779, -7.253], [-6.143, 1.776, -7.247], [-7.694, -6.23, -7.248], [-6.135, -3.556, -7.226], [-9.228, -3.538, -7.234], [-7.691, -6.226, -5.348], [-6.142, -3.552, -5.342], [-4.612, -0.9, -5.364], [-9.231, -3.544, -5.344], [-7.691, -0.892, -5.357], [-6.148, 1.778, -5.356], [-1.545, -0.887, -5.365], [-3.072, 1.776, -5.355], [-9.227, -1.773, -4.718], [-4.607, -4.443, -4.722], [-3.074, -1.777, -4.725], [-7.69, -4.442, -4.726], [-6.152, -1.776, -4.723], [-4.61, 0.882, -4.732], [-3.079, 3.554, -4.728], [-1.539, 0.885, -4.724], [-9.227, -1.776, -2.832], [-4.614, -4.44, -2.832], [-3.076, -1.776, -2.832], [-7.69, -4.44, -2.832], [-6.152, -1.776, -2.832], [-4.614, 0.888, -2.832], [-3.076, 3.552, -2.832], [-1.538, 0.888, -2.832], [-7.69, -2.664, -2.209], [-6.152, 0.0, -2.209], [-4.614, 2.664, -2.209], [-6.152, -5.327, -2.209], [-4.614, -2.664, -2.209], [-3.076, 0.0, -2.209], [-1.538, 2.664, -2.209], [0.0, 0.0, -2.209], [-7.69, -2.664, -0.315], [-6.152, 0.0, -0.315], [-4.614, 2.664, -0.315], [-6.152, -5.327, -0.315], [-4.614, -2.664, -0.315], [-3.076, 0.0, -0.315], [-1.538, 2.664, -0.315], [0.0, 0.0, -0.315], [-9.227, -1.776, 0.315], [-4.614, -4.44, 0.315], [-3.076, -1.776, 0.315], [-7.69, -4.44, 0.315], [-6.152, -1.776, 0.315], [-4.614, 0.888, 0.315], [-3.076, 3.552, 0.315], [-1.538, 0.888, 0.315], [-9.227, -1.776, 2.203], [-4.614, -4.44, 2.203], [-3.076, -1.776, 2.203], [-7.69, -4.44, 2.203], [-6.152, -1.776, 2.203], [-4.614, 0.888, 2.203], [-3.076, 3.552, 2.203], [-1.538, 0.888, 2.203], [-7.69, -6.215, 2.826], [-6.152, -3.552, 2.826], [-4.614, -0.888, 2.826], [-9.227, -3.552, 2.826], [-7.69, -0.888, 2.826], [-6.152, 1.776, 2.826], [-1.538, -0.888, 2.826], [-3.076, 1.776, 2.826], [-7.686, -6.218, 4.725], [-6.148, -3.554, 4.723], [-4.61, -0.889, 4.723], [-9.224, -3.554, 4.728], [-7.687, -0.89, 4.72], [-6.15, 1.775, 4.725], [-1.534, -0.888, 4.724], [-3.072, 1.776, 4.725], [-9.223, -1.777, 5.353], [-4.613, -4.446, 5.35], [-3.069, -1.775, 5.349], [-7.682, -4.443, 5.358], [-6.149, -1.777, 5.345], [-4.61, 0.888, 5.35], [-3.071, 3.551, 5.357], [-1.533, 0.888, 5.355], [-4.605, 0.89, 7.242], [-3.065, -1.775, 7.243], [-6.144, -1.775, 7.234], [-9.224, -1.78, 7.244], [-1.532, 0.887, 7.251], [-7.676, -4.45, 7.254], [-3.07, 3.551, 7.254], [-4.609, -4.453, 7.244], [-4.606, -2.672, 7.824], [-4.605, 2.662, 7.87], [-6.141, -0.001, 7.852], [-3.071, 0.002, 7.862], [-9.215, -5.324, 7.868], [-7.679, -7.989, 7.867], [-7.685, -2.666, 7.855], [-6.141, -5.346, 7.9], [-4.597, -2.671, 9.701], [-1.547, 2.644, 9.762], [-6.138, 0.002, 9.757], [-4.624, 2.662, 9.791], [-0.012, -0.006, 9.767], [-3.072, -0.002, 9.774], [-7.63, -2.667, 9.743], [-6.105, -5.324, 9.824], [-4.615, 0.89, 10.388], [-3.068, 3.552, 10.407], [-6.114, -1.791, 10.366], [-3.091, -1.781, 10.395], [-1.53, 0.891, 10.416], [-4.588, -4.427, 10.42], [-7.669, -4.442, 10.387], [-9.198, -1.823, 10.463], [-9.555, -2.435, 12.258], [-1.626, -0.906, 12.134], [-4.572, 0.648, 12.414], [-4.453, -2.65, 12.384], [-7.25, -0.741, 12.288], [-2.155, 2.333, 12.517], [-7.327, -3.968, 12.283], [-6.822, -5.952, 13.823], [-8.197, -3.59, 15.018], [-4.22, -0.115, 15.094], [-2.106, -2.539, 14.672], [-0.813, 0.304, 15.726], [-4.652, -4.07, 15.883], [-6.532, -1.52, 16.135], [-2.892, 2.639, 15.787], [-6.882, -3.31, 17.898], [-3.053, 0.796, 17.723], [-2.101, -2.182, 17.906], [-5.804, -6.224, 18.199], [-1.77, 3.463, 18.654], [-5.551, -0.586, 18.813], [-4.554, -3.542, 18.993], [-0.743, 0.532, 18.809], [-4.844, -5.229, 20.971], [-1.069, -1.242, 20.654], [-3.094, 1.181, 20.788], [-6.932, -2.849, 21.006]]}}], "notes_on_the_results": {"notes": ["at hole barriers under 0.48 eV the Fermi level is inside r²SCAN's own valence band, whose holes may hold the barrier up", "the search could add or remove atoms at the chemical potentials given, as if from a reservoir, and the interface energy includes what that gained; had the two crystals been their only source, with pure elements left over, the same cells would give 2.31 J/m², or less if those elements reacted in turn"]}, "run_times": ["structure search with the learned potential PET-MAD, 2 runs (182 to 191 atoms): 956 to 1,071 s each on 16 vCPUs (AMD EPYC).", "r²SCAN relaxation in our DFT code, 2 runs (182 to 191 atoms): 157 to 253 s each on 16 vCPUs (AMD EPYC).", "r²SCAN single point in our DFT code (191 atoms): 690 s on 16 vCPUs (AMD EPYC).", "r²SCAN single point in our DFT code (182 atoms): 137 s on 16 vCPUs (AMD EPYC)."]}